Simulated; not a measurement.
{"formula": "Zn2NiPaO6", "space_group": "C2/c", "property": "Bader charges", "method": {"name": "r²SCAN+U (U = 2.4 eV on Ni), with Bader's analysis of the density", "program": "our DFT code", "known_error": "In our tests on over 100 crystals, our DFT code's and VASP's mean charges of an element differed by 0.01 e in the median, and by about 0.3 e at most, in perchlorates, where our DFT code's match a calculation with all the electrons."}, "notes": ["Sites are numbered by element in the order of the structure's list, and are given only where an element's atoms differ by 0.05 e or more.", "A Bader charge is not an oxidation state: in a salt it's usually smaller, and in an alloy it also counts how the atoms share the space.", "Our own script averages the atoms' charges, and gives any maximum of the density on a bond between two like atoms of a non-metal or metalloid to those atoms.", "Electrons between the atoms, as in an electride, count as an atom's unless the density has a maximum there.", "The values leave out spin–orbit coupling.", "The remaining notes are on the crystal's structure and ground state.", "Few compounds of Pa have been made, so a missing competing phase is likelier than usual.", "r²SCAN+U can choose the wrong magnetic order, or give one to a crystal that really has none."], "caution": "The crystal's structure or ground state is in some doubt; see the notes after the results.", "structure": {"cell": {"a": 10.467, "b": 9.084, "c": 5.293, "beta": 103.77}, "sites": [["Zn", "8f", 0.2101, 0.0996, 0.3326], ["Ni", "4e", 0, 0.4143, 0.25], ["Pa", "4e", 0, 0.7868, 0.25], ["O", "8f", 0.0989, 0.4154, 0.6017], ["O", "8f", 0.1127, 0.2615, 0.1318], ["O", "8f", 0.1361, 0.0719, 0.6287]], "relaxed_in": "r²SCAN+U (U = 2.4 eV on Ni)", "starting_structure": "a calculated one from the Alexandria database"}, "values": {"mean_charges_e": {"Zn": 1.34, "Ni": 1.45, "Pa": 2.98, "O": -1.18}, "charges_of_unlike_sites_e": {"O1": -1.13, "O2": -1.17, "O3": -1.26}, "mean_basin_volumes_Å3": {"Zn": 10.5, "Ni": 8.0, "Pa": 15.7, "O": 12.9}}, "ground_state": {"method": "r²SCAN+U", "program": "our DFT code", "energy_above_hull_meV_per_atom": 108, "magnetic_order": "ferromagnetic", "kind_of_order_is_decided_in_this_method": false}, "notes_on_the_results": {"notes": ["The remaining notes are on the crystal's structure and ground state.", "The magnetic order is undecided, since the lowest states are too close to rank with confidence.", "The gap depends on the order: in r²SCAN+U and on the same k-points, another state, with opposed spins and no net moment, has a gap of 0.21 eV.", "The crystal comes out as a metal with its U, which suits insulators: a U favours moments, and an order of charges or orbitals that would open a gap can be missed.", "Spin–orbit coupling takes the ground state's density of states at the Fermi level from 0.06 to 0.13 per eV per atom."]}, "run_times": {"this_property": ["Our DFT code, r²SCAN+U single point with Bader charges (20 atoms, 384 k-points, spin-polarised): 2.5 min on 16 vCPUs (Intel Xeon)."]}}